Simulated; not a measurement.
{"formula": "AlNbO4", "space_group": "C2/m", "property": "refractive index and optical absorption", "method": {"name": "r²SCAN by independent particles, moved to HSE06's gap, without excitons, local fields, phonons or spin–orbit coupling", "program": "dft", "known_error": "In our tests on 54 crystals with direct gaps over 1.2 eV, it missed the refractive index measured below the gap by 3% on average, while Abbe numbers were about a quarter too high, and absorption near the edge was often only half the measured."}, "notes": ["The onsets share the error of HSE06's gap. In our tests on 35 oxides of early transition metals to which it gave over 4 eV, HSE06's gap was always wider than the measured one, mostly an edge of absorption, by 1.0 eV on average.", "Coordinates of k are in the reciprocal axes of the conventional cell.", "The remaining notes are on the crystal's structure and ground state.", "A crystal with this formula and space group has been made, but this one began from another, predicted structure, and needn't have the same arrangement of atoms.", "In a wide-gap oxide of Ti, V, Nb, Ta, Mo or W, the gap in r²SCAN is typically 0 to 15% below the measured edge of absorption, by our tests."], "caution": "The crystal's structure or ground state is in some doubt; see the notes after the results.", "values": {"refractive_index_at_long_wavelengths": 1.97, "electronic_permittivity": 3.87, "refractive_index_at_589_nm": 2.01, "refractive_index_at_589_nm_by_polarisation": {"along b": 1.94, "nearly perpendicular to the bc plane": 2.03, "at 6° from c": 2.05}, "birefringence_at_long_wavelengths": 0.098, "birefringence_at_589_nm": 0.104, "abbe_number": 34, "onset_of_direct_absorption_at_1_per_μm_eV": 4.94, "onset_above_band_gap_eV": 0.26, "onset_of_direct_absorption_at_10_per_μm_eV": 5.35, "direct_absorption_at_589_nm_per_μm": 0, "efficiency_of_an_ideal_solar_cell_0.5_μm_thick_by_direct_absorption_percent": 0.0}, "structure": {"cell": {"a": 11.828, "b": 3.769, "c": 6.611, "beta": 105.91}, "sites": [["Al", "4i", 0.0994, 0, 0.1814], ["Nb", "4i", 0.1905, 0, 0.7521], ["O", "4i", 0.0624, 0, 0.8778], ["O", "4i", 0.1291, 0, 0.4748], ["O", "4i", 0.2659, 0, 0.1721], ["O", "4i", 0.3651, 0, 0.8056]], "relaxed_in": "r²SCAN", "starting_structure": "a calculated one from the Materials Project"}, "ground_state": {"method": "r²SCAN", "program": "dft", "energy_above_hull_meV_per_atom": 51, "magnetic_order": "none"}, "notes_on_the_results": {"notes": ["Every transition is moved up by 1.14 eV, which makes the least direct gap 4.92 eV, as in HSE06. The band gap in HSE06 is 4.67 eV, and without phonons nothing is absorbed between the two.", "The transition across r²SCAN's least direct gap, at a point near k = (0.27, 0, −0.19), is weak: its Kane energy 2|p|²/m is 0.11 eV, as a mean over polarisations. The first transition at that point whose mean Kane energy is 1 eV or more lies 1.52 eV higher.", "Some polarisation reaches 1 per μm at 4.92 eV, and at 5.29 eV all of them do, a spread of 0.37 eV. The first polarisation lies along b and the last at 41° from a, 90° apart.", "Up to 12 eV, the mean ε₂, smoothed, has peaks of 1.8 at 5.5 eV, 3.9 at 6.5 eV, 5.1 at 7.9 eV and 5.1 at 10.0 eV.", "The remaining notes are on the crystal's structure and ground state.", "The crystal lies 51 meV per atom above another structure of this formula, one from the Materials Project in space group C2/m too but with its atoms arranged differently."]}, "run_times": {"this_property": ["HSE06 single point with band energies (12 atoms, 36 k-points, bands at 4 k-points): 9 s on 16 vCPUs (AMD EPYC).", "r²SCAN single point with independent-particle optics, 2 runs (12 atoms, 120 k-points): 15 s (1 k-point for the optics, 30 empty bands) and 5.3 min (43 empty bands) on 4 vCPUs (AMD EPYC).", "Together these used 25 vCPU-minutes."]}}